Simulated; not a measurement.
{"material": "amorphous Sb₁₃Te₈₇", "family": "selector and phase-change alloys", "design": {"base": "Te", "second": "Sb", "second_percent": 13, "third": null, "third_percent": 0, "fourth": null, "fourth_percent": 0}, "nominal_atomic_percent": {"Sb": 13.0, "Te": 87.0}, "method": "One cell of this glass, which learned potentials quenched from the melt and DFT then relaxed. One cell's values scatter about the glass's. The melts were cooled under a load, which was chosen to bring six trial glasses near their measured densities. So fast a quench leaves more disorder than a real glass has, and the composition may really crystallise or unmix. VASP then calculated the cells in r²SCAN+rVV10 at one k-point, without spin. A cell counts as relaxed if no force is over 0.15 eV/Å. A learned potential proposes how the ions follow a strain or a field, and directions in which it slides are pinned. That can leave one cell's modulus a fifth too high. The moduli are Voigt's averages, an upper bound. Neighbours are counted within 0.4 Å of the sum of their covalent radii but not across four-membered rings, and their means are over the atoms. The mean bond length averages each kind of bond's median. The formation energy is from the elements' crystals and molecules, whose runs had their own cutoff and k-meshes, with no correction. The electrons' responses are plain r²SCAN's. The spectrum is of independent electrons on a finer mesh, with the empty bands raised by HSE06's shift. Tauc's line is fitted where α is 100,000 to 400,000 per cm. The index is at 1550 nm, from that spectrum alone. The index leaves out the defects' absorption, below the Tauc gap or under 0.25 eV in r²SCAN. A nearly gapless cell's index can be a fifth from the others'.", "check_against_measurements": {"summary": "Against measurements on chalcogenide films and glasses, this method's mean error, and its root-mean-square error in a change, were: density 3% low and 4% (32 cases, and 1 with no value); Young's modulus 14% low and 20% (32 cases); index 7% high and 11% (18 cases); dielectric constant κ 4% high and 24% (8 cases, and 2 with no value); Tauc gap 22% low and 29% (27 cases). Over amorphous materials of all sorts, they were 1% high and 2% for 50 bond lengths, and 1% high and 13% for 53 coordination numbers. Between like materials the Tauc gap did no better than predicting no change. There were too few cases to judge dielectric constant κ. No formation energy or thermal conductivity was compared.", "properties": {"density": {"bar": "met", "least_change_taken_as_resolved": "10%"}, "Young's modulus": {"bar": "missed, with an error in a change of 20%, against a bar of 13% and 44% for predicting no change", "least_change_taken_as_resolved": "22%"}, "refractive index": {"bar": "missed, with an error in a change of 11%, against a bar of 3.5% and 22% for predicting no change", "least_change_taken_as_resolved": "13%"}, "mean bond length": {"bar": "missed, with an error in a change of 2.7% among films, against a bar of 2% and 22% for predicting no change", "least_change_taken_as_resolved": "4%"}, "mean coordination number": {"bar": "missed, with an error in a change of 13% (15% among films), against a bar of 10% and 69% for predicting no change", "least_change_taken_as_resolved": "17%"}}, "failed": {"Tauc gap, between like materials": "an error in a change of 29%, against a bar of 9% and 24% for predicting no change"}}, "atoms_in_the_cell": {"Sb": 14, "Te": 89}, "density_g_per_cm3": 5.876, "youngs_modulus_gpa": 20.048, "mean_coordination": 2.408, "mean_bond_length_angstrom": 2.899, "formation_energy_ev_per_atom": 0.087, "bulk_modulus_gpa": 18.238, "shear_modulus_gpa": 7.612, "failures": [], "structure_from_the_learned_potential": {"cubic_cell_side_angstrom": 15.237, "positions_angstrom": {"Sb": [[2.793, 0.943, 4.185], [12.69, 9.317, 11.941], [9.915, 12.145, 1.949], [2.318, 13.047, 13.732], [3.274, 7.902, 8.709], [0.711, 9.334, 5.96], [12.359, 11.406, 8.251], [5.287, 3.851, 3.22], [5.566, 15.006, 1.225], [9.818, 14.561, 13.642], [7.114, 8.398, 2.107], [13.713, 9.055, 2.295], [4.017, 9.937, 12.02], [2.47, 9.543, 2.248]], "Te": [[13.416, 2.904, 11.08], [9.966, 10.047, 3.783], [0.272, 11.38, 1.965], [6.023, 8.522, 10.668], [7.533, 6.996, 13.387], [12.276, 13.289, 14.248], [5.61, 1.293, 4.473], [0.813, 3.829, 11.329], [14.829, 2.062, 2.055], [1.237, 2.45, 13.681], [0.649, 7.273, 7.832], [13.091, 9.632, 5.485], [12.215, 8.747, 9.215], [11.509, 10.14, 0.028], [2.598, 4.422, 4.041], [1.021, 14.756, 0.397], [0.075, 11.735, 7.982], [7.478, 4.134, 11.582], [13.684, 3.926, 8.326], [4.055, 2.159, 0.964], [11.285, 7.334, 0.061], [9.862, 13.543, 10.931], [5.134, 1.713, 7.689], [14.367, 0.472, 13.557], [7.978, 6.043, 0.739], [1.874, 8.414, 14.824], [1.536, 4.317, 1.349], [5.968, 11.42, 3.229], [0.286, 13.239, 5.605], [12.391, 6.845, 5.912], [11.522, 5.327, 11.605], [8.033, 11.61, 5.433], [8.869, 10.91, 11.429], [7.218, 14.935, 7.986], [7.627, 1.474, 10.713], [4.406, 11.347, 0.696], [0.096, 11.1, 14.191], [8.957, 3.094, 2.787], [4.503, 1.64, 10.45], [2.073, 7.811, 11.408], [9.937, 3.623, 13.869], [8.041, 12.515, 14.491], [11.311, 0.743, 8.099], [8.854, 8.232, 6.645], [12.494, 12.864, 4.96], [4.601, 7.229, 2.792], [11.44, 6.901, 2.952], [12.54, 13.227, 2.084], [14.281, 4.833, 5.406], [4.359, 5.255, 9.227], [8.063, 6.482, 8.582], [1.292, 14.467, 11.48], [0.632, 7.57, 3.572], [12.065, 0.544, 4.957], [3.677, 10.738, 4.887], [10.037, 4.565, 8.595], [6.064, 9.369, 14.731], [12.264, 3.059, 15.164], [3.557, 6.162, 0.017], [8.931, 2.699, 6.846], [14.716, 1.595, 4.878], [8.873, 14.187, 3.805], [12.643, 12.44, 10.958], [6.193, 12.981, 12.376], [3.113, 13.856, 2.482], [3.098, 11.094, 9.522], [10.86, 3.459, 4.883], [5.728, 3.448, 13.742], [2.951, 3.92, 7.195], [5.705, 13.014, 6.701], [5.931, 10.864, 8.683], [12.882, 4.336, 2.489], [2.514, 14.767, 6.679], [8.919, 10.77, 8.606], [3.785, 14.058, 10.166], [3.697, 5.521, 12.189], [9.85, 7.75, 11.846], [15.188, 10.616, 11.237], [0.223, 1.741, 7.951], [4.675, 8.038, 5.578], [8.241, 6.299, 4.447], [13.757, 14.955, 9.01], [7.792, 2.006, 0.026], [6.023, 5.246, 5.803], [10.571, 1.431, 10.789], [14.231, 7.446, 15.197], [13.921, 6.699, 11.876], [10.094, 0.696, 1.82], [4.739, 15.004, 13.723]]}}, "structure_relaxed_by_dft": {"cubic_cell_side_angstrom": 15.454, "positions_angstrom": {"Sb": [[3.179, 1.069, 3.899], [12.401, 10.475, 11.771], [10.122, 12.433, 1.819], [2.231, 13.231, 14.007], [3.485, 7.93, 8.823], [0.72, 9.225, 5.992], [12.463, 11.401, 7.701], [5.72, 4.001, 3.578], [5.56, 14.485, 1.304], [9.843, 14.736, 13.308], [7.131, 8.265, 1.901], [13.998, 8.699, 2.201], [4.049, 10.078, 12.186], [2.495, 9.41, 2.471]], "Te": [[13.831, 3.217, 11.426], [10.085, 10.56, 3.943], [0.117, 11.068, 2.321], [6.064, 8.782, 10.712], [7.296, 7.03, 13.209], [12.371, 13.54, 14.032], [5.882, 1.372, 4.867], [0.903, 4.329, 12.173], [14.917, 2.273, 2.223], [1.587, 2.58, 14.177], [0.772, 7.331, 8.022], [13.303, 9.347, 5.395], [12.559, 9.072, 9.322], [12.108, 10.217, 0.428], [2.856, 4.027, 4.207], [1.016, 14.746, 0.644], [15.343, 11.865, 7.86], [7.628, 4.057, 11.688], [14.047, 4.27, 8.595], [4.521, 1.726, 1.307], [10.535, 7.909, 0.307], [9.607, 13.615, 10.593], [5.144, 1.735, 7.852], [14.203, 0.205, 13.885], [7.794, 5.944, 0.393], [1.862, 8.245, 15.018], [1.512, 4.139, 1.076], [5.926, 11.345, 3.418], [0.902, 13.352, 5.698], [12.269, 6.896, 6.263], [12.0, 5.418, 11.806], [8.076, 11.903, 5.409], [9.225, 10.696, 11.385], [7.018, 14.992, 8.042], [7.972, 1.371, 10.793], [4.444, 11.421, 0.756], [0.145, 11.203, 14.259], [8.871, 3.089, 2.583], [4.768, 1.486, 10.806], [2.297, 7.823, 11.559], [10.239, 3.654, 14.044], [8.322, 12.556, 14.426], [11.681, 1.028, 8.376], [8.979, 8.463, 6.524], [12.621, 13.863, 4.795], [4.688, 7.093, 2.927], [11.156, 7.03, 2.927], [12.682, 13.785, 2.011], [14.309, 5.048, 5.668], [4.329, 5.24, 9.405], [8.242, 6.869, 8.661], [1.077, 14.886, 12.014], [0.931, 7.331, 3.753], [12.751, 1.147, 5.157], [3.643, 10.597, 4.974], [9.977, 4.739, 8.779], [5.993, 9.427, 14.922], [12.403, 3.07, 0.148], [3.666, 6.085, 0.089], [8.847, 2.753, 7.139], [0.097, 2.096, 5.056], [8.81, 14.463, 3.404], [12.354, 13.002, 10.261], [6.184, 13.101, 12.484], [2.935, 13.722, 2.561], [2.933, 11.161, 9.782], [10.521, 3.384, 5.01], [6.074, 3.294, 13.854], [2.986, 4.027, 7.099], [5.311, 13.221, 6.801], [5.76, 11.164, 8.808], [12.874, 4.525, 2.657], [2.601, 15.173, 6.906], [8.895, 10.872, 8.508], [3.742, 14.362, 10.596], [3.978, 5.642, 12.271], [9.795, 7.988, 12.452], [15.379, 10.649, 11.527], [0.43, 2.176, 8.18], [4.939, 7.837, 5.805], [8.557, 6.359, 4.43], [14.175, 0.116, 9.201], [8.169, 1.955, 15.314], [6.362, 5.294, 6.105], [10.904, 1.641, 11.047], [14.773, 7.182, 15.129], [13.779, 7.484, 12.147], [10.479, 0.776, 1.918], [4.998, 15.088, 14.071]]}}, "run_times": ["melt and quench on a learned NEP in LAMMPS, and an anneal on PET-MAD-S 1.6, 6 runs (97 to 104 atoms): 665 to 1,443 s each on 4 vCPUs (AMD EPYC, Intel Xeon).", "r²SCAN+rVV10 relaxation in VASP, 6 runs (97 to 104 atoms): 976 to 2,366 s each on 16 vCPUs (AMD EPYC, Intel Xeon).", "a step, with no result, 4 runs: 66 to 5,500 s each on 16 vCPUs (AMD EPYC, Intel Xeon).", "r²SCAN+rVV10 elastic constants in VASP, 6 runs (97 to 104 atoms): 905 to 1,941 s each on 16 vCPUs (AMD EPYC, Intel Xeon).", "HSE06 levels in VASP, 4 runs (97 to 104 atoms): 171 to 263 s each on 16 vCPUs (AMD EPYC, Intel Xeon).", "r²SCAN optical spectrum in VASP, 4 runs (97 to 104 atoms): 483 to 553 s each on 16 vCPUs (Intel Xeon)."]}